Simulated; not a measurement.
{"formula": "AgAlF5", "space_group": "Immm", "property": "magnetic ground state among collinear orders", "method": {"name": "r²SCAN", "program": "dft", "known_error": "On insulators without a U in our tests, it told rightly whether a magnet has a net moment or is an antiferromagnet in 124 of 135, missed measured ordered moments by 0.4 μB on average, and gave an order to 9 of 22 that really have none. Its competing phases and elements may have used any of our builds. Put on one zero, their energies agreed within 0.13 meV per atom in nine of ten, but about one magnetic run in fifty ended in another state."}, "notes": ["The moments are spins alone, and a site's is that within a sphere whose radius is about 0.4 of its atom's shortest bond.", "A label such as F3 counts that element's sites, in the structure's order."], "caution": "Some of these results are doubtful; see the notes after them.", "structure": {"cell": {"a": 3.649, "b": 6.439, "c": 7.669}, "sites": [["Ag", "2a", 0, 0, 0], ["Al", "2c", 0.5, 0.5, 0], ["F", "2d", 0.5, 0, 0.5], ["F", "4h", 0, 0.279, 0.5], ["F", "4i", 0, 0, 0.2656]], "relaxed_in": "r²SCAN", "starting_structure": "a calculated one from the Alexandria database"}, "values": {"magnetic_order": "antiferromagnetic", "kind_of_order_is_decided_in_this_method": true, "net_moment_μB_per_formula_unit": 0.0, "site_moments_μB": {"Ag": [0.61, -0.61], "F3": [0.09, -0.09]}, "list_of_orders": [{"order": "the ground state's order (spins opposed in all of the Ag–Ag pairs at 3.65 Å, half at 5.33 Å and all at 6.44 Å)", "energy_meV_per_magnetic_atom": -5.4}, {"order": "spins opposed in all of the Ag–Ag pairs at 3.65 Å, half at 5.33 Å and none at 6.44 Å", "energy_meV_per_magnetic_atom": -5.3}, {"order": "spins opposed in half of the Ag–Ag pairs at 3.65 Å, 3/4 at 5.33 Å and half at 6.44 Å", "energy_meV_per_magnetic_atom": -4.2}, {"order": "spins opposed in none of the Ag–Ag pairs at 3.65 Å, all at 5.33 Å and none at 6.44 Å", "energy_meV_per_magnetic_atom": -3.2}, {"order": "parallel spins", "energy_meV_per_magnetic_atom": 0}]}, "ground_state": {"method": "r²SCAN", "program": "dft", "energy_above_hull_meV_per_atom": 61}, "notes_on_the_results": {"notes": ["By their coarse meshes of k-points, the list's energies can be several meV off.", "Spins are opposed in all of the Ag–Ag pairs at 3.65 Å. The spins form alternating (110) layers, 3.2 Å apart.", "This is the lowest state found from eight collinear starts. The list's distances and energies, per Ag, are from rougher runs with fewer k-points, on the structure relaxed from parallel spins. With the full k-points, and relaxed only where that promised a gain, this state lies 5.3 meV per Ag below parallel spins. Relaxing this order promised next to no gain, so its structure is the one to which the parallel start relaxed. The list leaves out further states, from −2.8 up.", "Without a U, the gap in r²SCAN of a compound with moments on an open d shell can be several times too narrow."]}}